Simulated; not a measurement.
{"formula": "Fe(NH3)2C2O4", "space_group": "C2/c", "property": "shifts of the vibrations at Γ with pressure", "method": {"name": "harmonic modes at Γ, from force constants by displacements in r²SCAN+U+rVV10, in cells with 2% less and more volume, with the shape and atoms relaxed, in the same magnetic order", "program": "The DFT code, with our own scripts for the modes and their slopes", "known_error": "We haven't tested a magnet's slopes against measurement, but in 14 insulators without moments, half of 62 measured slopes, all under 10 cm⁻¹ per GPa, were met within 0.4."}, "notes": ["A Grüneisen parameter is −d ln ν/d ln V, and a slope is that times the frequency over the bulk modulus, both at zero pressure and 0 K.", "In our tests, two codes' Grüneisen parameters differed by up to 0.15 for lines above 170 cm⁻¹, and mostly by up to 0.4 for those from 90 to 150, and none under 90 was compared. For a line near 90 cm⁻¹ that pressure softens fast, they were −5.9 and −4.4.", "Polar modes are taken at their transverse frequencies.", "The cell's angles change too, so the axes' changes needn't add up to the volume's.", "The remaining notes are on the crystal's structure and ground state.", "In our tests on oxides, the gap in r²SCAN with a U missed measured ones by 0.5 eV on average, and was about as often too wide as too narrow.", "r²SCAN+U+rVV10 can choose the wrong magnetic order, or give one to a crystal that really has none."], "caution": "Some of these results are doubtful; see the notes after them.", "structure": {"cell": {"a": 13.175, "b": 6.731, "c": 8.809, "beta": 128.27}, "sites": [["Fe", "4e", 0, 0.2615, 0.25], ["C", "8f", 0.0587, 0.056, 0.5881], ["O", "8f", 0.095, 0.2095, 0.5518], ["O", "8f", 0.1094, -0.0134, 0.7527], ["N", "8f", 0.1504, 0.4624, 0.3243], ["H", "8f", 0.129, 0.4208, 0.7349], ["H", "8f", 0.2021, 0.4828, 0.9614], ["H", "8f", 0.2157, 0.3776, 0.327]], "relaxed_in": "r²SCAN+U+rVV10 (U = 2.5 eV on Fe)", "starting_structure": "a measured one from the Crystallography Open Database"}, "values": {"highest_mode_slope_cm-1_per_GPa": 9.9, "highest_mode_gruneisen_parameter": 0.06, "least_gruneisen_parameter_of_modes_from_50_cm-1": null, "modes": [{"frequency_cm-1": 72, "symmetry": "Bg", "allowed_in": "Raman", "gruneisen_parameter": -0.9, "slope_cm-1_per_GPa": -2.8, "kinetic_energy_and_motion": "O 69%, Fe 18%; turns C₂O₄ groups"}, {"frequency_cm-1": 86, "symmetry": "Bu", "allowed_in": "infrared", "gruneisen_parameter": 0.3, "slope_cm-1_per_GPa": 1.1, "kinetic_energy_and_motion": "O 56%, N 21%, C 16%; shifts C₂O₄ groups"}, {"frequency_cm-1": 94, "symmetry": "Bg", "allowed_in": "Raman", "gruneisen_parameter": 1.0, "slope_cm-1_per_GPa": 4.3, "kinetic_energy_and_motion": "O 51%, Fe 33%; turns C₂O₄ groups"}, {"frequency_cm-1": 101, "symmetry": "Ag", "allowed_in": "Raman", "gruneisen_parameter": -0.8, "slope_cm-1_per_GPa": -3.7, "kinetic_energy_and_motion": "O 56%, N 26%; turns C₂O₄ groups"}, {"frequency_cm-1": 110, "symmetry": "Au", "allowed_in": "infrared", "gruneisen_parameter": -0.2, "slope_cm-1_per_GPa": -1.1, "kinetic_energy_and_motion": "O 40%, N 34%"}, {"frequency_cm-1": 120, "symmetry": "Bg", "allowed_in": "Raman", "gruneisen_parameter": 0.2, "slope_cm-1_per_GPa": 1.2, "kinetic_energy_and_motion": "N 62%, H 17%; shifts NH₃ groups"}, {"frequency_cm-1": 125, "symmetry": "Bu", "allowed_in": "infrared", "gruneisen_parameter": -0.4, "slope_cm-1_per_GPa": -2.0, "kinetic_energy_and_motion": "O 49%, N 18%"}, {"frequency_cm-1": 129, "symmetry": "Ag", "allowed_in": "Raman", "gruneisen_parameter": 0.5, "slope_cm-1_per_GPa": 3.1, "kinetic_energy_and_motion": "N 51%, O 22%; shifts NH₃ groups"}, {"frequency_cm-1": 136, "symmetry": "Au", "allowed_in": "infrared", "gruneisen_parameter": 0.1, "slope_cm-1_per_GPa": 0.6, "kinetic_energy_and_motion": "O 42%, Fe 20%, N 17%"}, {"frequency_cm-1": 150, "symmetry": "Bu", "allowed_in": "infrared", "gruneisen_parameter": 0.2, "slope_cm-1_per_GPa": 1.1, "kinetic_energy_and_motion": "O 30%, N 28%, Fe 27%"}, {"frequency_cm-1": 154, "symmetry": "Ag", "allowed_in": "Raman", "gruneisen_parameter": 0.5, "slope_cm-1_per_GPa": 3.5, "kinetic_energy_and_motion": "Fe 52%, N 23%"}, {"frequency_cm-1": 169, "symmetry": "Au", "allowed_in": "infrared", "gruneisen_parameter": 1.0, "slope_cm-1_per_GPa": 7.3, "kinetic_energy_and_motion": "N 40%, O 31%"}, {"frequency_cm-1": 173, "symmetry": "Bg", "allowed_in": "Raman", "gruneisen_parameter": 0.42, "slope_cm-1_per_GPa": 3.2, "kinetic_energy_and_motion": "Fe 65%, O 27%"}, {"frequency_cm-1": 182, "symmetry": "Bg", "allowed_in": "Raman", "gruneisen_parameter": 2.37, "slope_cm-1_per_GPa": 19.3, "kinetic_energy_and_motion": "N 73%, H 22%; shifts NH₃ groups"}, {"frequency_cm-1": 193, "symmetry": "Au", "allowed_in": "infrared", "gruneisen_parameter": 0.45, "slope_cm-1_per_GPa": 3.9, "kinetic_energy_and_motion": "O 75%; bends C₂O₄ groups"}, {"frequency_cm-1": 197, "symmetry": "Bu", "allowed_in": "infrared", "gruneisen_parameter": 0.71, "slope_cm-1_per_GPa": 6.2, "kinetic_energy_and_motion": "O 61%, Fe 17%"}, {"frequency_cm-1": 199, "symmetry": "Ag", "allowed_in": "Raman", "gruneisen_parameter": 0.57, "slope_cm-1_per_GPa": 5.1, "kinetic_energy_and_motion": "O 43%, N 29%"}, {"frequency_cm-1": 200, "symmetry": "Bg", "allowed_in": "Raman", "gruneisen_parameter": 0.58, "slope_cm-1_per_GPa": 5.2, "kinetic_energy_and_motion": "O 61%, N 21%; turns C₂O₄ groups"}, {"frequency_cm-1": 206, "symmetry": "Bu", "allowed_in": "infrared", "gruneisen_parameter": 2.12, "slope_cm-1_per_GPa": 19.5, "kinetic_energy_and_motion": "N 60%, H 23%; shifts NH₃ groups"}, {"frequency_cm-1": 221, "symmetry": "Au", "allowed_in": "infrared", "gruneisen_parameter": 2.27, "slope_cm-1_per_GPa": 22.4, "kinetic_energy_and_motion": "N 42%, O 37%, H 16%"}, {"frequency_cm-1": 222, "symmetry": "Ag", "allowed_in": "Raman", "gruneisen_parameter": 1.53, "slope_cm-1_per_GPa": 15.2, "kinetic_energy_and_motion": "O 59%, N 28%; turns C₂O₄ groups"}, {"frequency_cm-1": 236, "symmetry": "Ag", "allowed_in": "Raman", "gruneisen_parameter": null, "slope_cm-1_per_GPa": null, "kinetic_energy_and_motion": "O 72%; turns C₂O₄ groups"}, {"frequency_cm-1": 239, "symmetry": "Bg", "allowed_in": "Raman", "gruneisen_parameter": null, "slope_cm-1_per_GPa": null, "kinetic_energy_and_motion": "O 49%, H 26%, Fe 20%; stretches Fe–O"}, {"frequency_cm-1": 258, "symmetry": "Bu", "allowed_in": "infrared", "gruneisen_parameter": null, "slope_cm-1_per_GPa": null, "kinetic_energy_and_motion": "H 91%; turns NH₃ groups"}, {"frequency_cm-1": 258, "symmetry": "Au", "allowed_in": "infrared", "gruneisen_parameter": null, "slope_cm-1_per_GPa": null, "kinetic_energy_and_motion": "H 38%, O 30%, Fe 19%"}, {"frequency_cm-1": 262, "symmetry": "Ag", "allowed_in": "Raman", "gruneisen_parameter": null, "slope_cm-1_per_GPa": null, "kinetic_energy_and_motion": "H 76%, O 17%; turns NH₃ groups"}, {"frequency_cm-1": 268, "symmetry": "Bu", "allowed_in": "infrared", "gruneisen_parameter": 0.61, "slope_cm-1_per_GPa": 7.3, "kinetic_energy_and_motion": "Fe 45%, O 37%; stretches Fe–O"}, {"frequency_cm-1": 271, "symmetry": "Bg", "allowed_in": "Raman", "gruneisen_parameter": null, "slope_cm-1_per_GPa": null, "kinetic_energy_and_motion": "H 74%; turns NH₃ groups"}, {"frequency_cm-1": 271, "symmetry": "Au", "allowed_in": "infrared", "gruneisen_parameter": null, "slope_cm-1_per_GPa": null, "kinetic_energy_and_motion": "H 57%, O 20%; turns NH₃ groups"}, {"frequency_cm-1": 365, "symmetry": "Bu", "allowed_in": "infrared", "gruneisen_parameter": 0.59, "slope_cm-1_per_GPa": 9.7, "kinetic_energy_and_motion": "O 83%; bends C₂O₄ groups"}, {"frequency_cm-1": 383, "symmetry": "Bu", "allowed_in": "infrared", "gruneisen_parameter": 1.02, "slope_cm-1_per_GPa": 17.4, "kinetic_energy_and_motion": "N 57%, Fe 20%; shifts NH₃ groups"}, {"frequency_cm-1": 387, "symmetry": "Bg", "allowed_in": "Raman", "gruneisen_parameter": 1.05, "slope_cm-1_per_GPa": 18.1, "kinetic_energy_and_motion": "N 56%, Fe 24%; shifts NH₃ groups"}, {"frequency_cm-1": 388, "symmetry": "Au", "allowed_in": "infrared", "gruneisen_parameter": 0.72, "slope_cm-1_per_GPa": 12.4, "kinetic_energy_and_motion": "N 60%, O 21%; shifts NH₃ groups"}, {"frequency_cm-1": 395, "symmetry": "Ag", "allowed_in": "Raman", "gruneisen_parameter": 0.88, "slope_cm-1_per_GPa": 15.6, "kinetic_energy_and_motion": "N 68%, Fe 16%; shifts NH₃ groups"}, {"frequency_cm-1": 402, "symmetry": "Au", "allowed_in": "infrared", "gruneisen_parameter": 0.35, "slope_cm-1_per_GPa": 6.3, "kinetic_energy_and_motion": "O 73%; bends C₂O₄ groups"}, {"frequency_cm-1": 475, "symmetry": "Bu", "allowed_in": "infrared", "gruneisen_parameter": -0.01, "slope_cm-1_per_GPa": -0.2, "kinetic_energy_and_motion": "C 66%, O 29%; bends C₂O₄ groups"}, {"frequency_cm-1": 487, "symmetry": "Bg", "allowed_in": "Raman", "gruneisen_parameter": 0.38, "slope_cm-1_per_GPa": 8.3, "kinetic_energy_and_motion": "O 86%; bends C₂O₄ groups"}, {"frequency_cm-1": 488, "symmetry": "Au", "allowed_in": "infrared", "gruneisen_parameter": 0.01, "slope_cm-1_per_GPa": 0.3, "kinetic_energy_and_motion": "C 66%, O 33%; bends C₂O₄ groups"}, {"frequency_cm-1": 507, "symmetry": "Ag", "allowed_in": "Raman", "gruneisen_parameter": 0.29, "slope_cm-1_per_GPa": 6.5, "kinetic_energy_and_motion": "O 87%; bends C₂O₄ groups"}, {"frequency_cm-1": 581, "symmetry": "Bu", "allowed_in": "infrared", "gruneisen_parameter": 0.47, "slope_cm-1_per_GPa": 12.3, "kinetic_energy_and_motion": "H 84%; turns NH₃ groups"}, {"frequency_cm-1": 587, "symmetry": "Ag", "allowed_in": "Raman", "gruneisen_parameter": 0.32, "slope_cm-1_per_GPa": 8.3, "kinetic_energy_and_motion": "H 61%, O 26%; turns NH₃ groups"}, {"frequency_cm-1": 589, "symmetry": "Bg", "allowed_in": "Raman", "gruneisen_parameter": 0.16, "slope_cm-1_per_GPa": 4.3, "kinetic_energy_and_motion": "O 68%, H 17%; bends C₂O₄ groups"}, {"frequency_cm-1": 594, "symmetry": "Ag", "allowed_in": "Raman", "gruneisen_parameter": 0.17, "slope_cm-1_per_GPa": 4.6, "kinetic_energy_and_motion": "O 56%, H 27%; bends C₂O₄ groups"}, {"frequency_cm-1": 597, "symmetry": "Au", "allowed_in": "infrared", "gruneisen_parameter": 0.54, "slope_cm-1_per_GPa": 14.3, "kinetic_energy_and_motion": "H 90%; turns NH₃ groups"}, {"frequency_cm-1": 604, "symmetry": "Bg", "allowed_in": "Raman", "gruneisen_parameter": 0.46, "slope_cm-1_per_GPa": 12.3, "kinetic_energy_and_motion": "H 72%; turns NH₃ groups"}, {"frequency_cm-1": 633, "symmetry": "Bu", "allowed_in": "infrared", "gruneisen_parameter": 0.56, "slope_cm-1_per_GPa": 15.8, "kinetic_energy_and_motion": "H 87%; turns NH₃ groups"}, {"frequency_cm-1": 636, "symmetry": "Au", "allowed_in": "infrared", "gruneisen_parameter": 0.43, "slope_cm-1_per_GPa": 12.2, "kinetic_energy_and_motion": "H 88%; turns NH₃ groups"}, {"frequency_cm-1": 655, "symmetry": "Ag", "allowed_in": "Raman", "gruneisen_parameter": 0.44, "slope_cm-1_per_GPa": 12.9, "kinetic_energy_and_motion": "H 90%; turns NH₃ groups"}, {"frequency_cm-1": 664, "symmetry": "Bg", "allowed_in": "Raman", "gruneisen_parameter": 0.57, "slope_cm-1_per_GPa": 16.8, "kinetic_energy_and_motion": "H 86%; turns NH₃ groups"}, {"frequency_cm-1": 787, "symmetry": "Bu", "allowed_in": "infrared", "gruneisen_parameter": 0.05, "slope_cm-1_per_GPa": 1.8, "kinetic_energy_and_motion": "O 73%, C 25%; bends C₂O₄ groups"}, {"frequency_cm-1": 789, "symmetry": "Au", "allowed_in": "infrared", "gruneisen_parameter": 0.07, "slope_cm-1_per_GPa": 2.5, "kinetic_energy_and_motion": "O 74%, C 25%; bends C₂O₄ groups"}, {"frequency_cm-1": 856, "symmetry": "Bg", "allowed_in": "Raman", "gruneisen_parameter": 0.01, "slope_cm-1_per_GPa": 0.3, "kinetic_energy_and_motion": "C 88%; bends C₂O₄ groups"}, {"frequency_cm-1": 857, "symmetry": "Ag", "allowed_in": "Raman", "gruneisen_parameter": 0.0, "slope_cm-1_per_GPa": -0.1, "kinetic_energy_and_motion": "C 89%; bends C₂O₄ groups"}, {"frequency_cm-1": 904, "symmetry": "Bg", "allowed_in": "Raman", "gruneisen_parameter": 0.16, "slope_cm-1_per_GPa": 6.3, "kinetic_energy_and_motion": "O 73%, C 26%; stretches C–C"}, {"frequency_cm-1": 906, "symmetry": "Ag", "allowed_in": "Raman", "gruneisen_parameter": 0.15, "slope_cm-1_per_GPa": 6.3, "kinetic_energy_and_motion": "O 74%, C 26%; stretches C–C"}, {"frequency_cm-1": 1291, "symmetry": "Bu", "allowed_in": "infrared", "gruneisen_parameter": -0.02, "slope_cm-1_per_GPa": -1.4, "kinetic_energy_and_motion": "H 82%; bends NH₃ groups"}, {"frequency_cm-1": 1291, "symmetry": "Au", "allowed_in": "infrared", "gruneisen_parameter": -0.07, "slope_cm-1_per_GPa": -3.8, "kinetic_energy_and_motion": "H 83%; bends NH₃ groups"}, {"frequency_cm-1": 1299, "symmetry": "Ag", "allowed_in": "Raman", "gruneisen_parameter": -0.06, "slope_cm-1_per_GPa": -3.7, "kinetic_energy_and_motion": "H 86%; bends NH₃ groups"}, {"frequency_cm-1": 1305, "symmetry": "Bg", "allowed_in": "Raman", "gruneisen_parameter": -0.06, "slope_cm-1_per_GPa": -3.8, "kinetic_energy_and_motion": "H 86%; bends NH₃ groups"}, {"frequency_cm-1": 1342, "symmetry": "Bu", "allowed_in": "infrared", "gruneisen_parameter": 0.1, "slope_cm-1_per_GPa": 6.0, "kinetic_energy_and_motion": "O 54%, C 43%; stretches C–O symmetrically"}, {"frequency_cm-1": 1346, "symmetry": "Au", "allowed_in": "infrared", "gruneisen_parameter": 0.08, "slope_cm-1_per_GPa": 4.9, "kinetic_energy_and_motion": "O 54%, C 44%; stretches C–O symmetrically"}, {"frequency_cm-1": 1440, "symmetry": "Bg", "allowed_in": "Raman", "gruneisen_parameter": 0.08, "slope_cm-1_per_GPa": 5.0, "kinetic_energy_and_motion": "C 64%, O 36%; stretches C–O symmetrically"}, {"frequency_cm-1": 1440, "symmetry": "Ag", "allowed_in": "Raman", "gruneisen_parameter": 0.08, "slope_cm-1_per_GPa": 5.4, "kinetic_energy_and_motion": "C 64%, O 36%; stretches C–O symmetrically"}, {"frequency_cm-1": 1599, "symmetry": "Bu", "allowed_in": "infrared", "gruneisen_parameter": 0.0, "slope_cm-1_per_GPa": 0.3, "kinetic_energy_and_motion": "C 57%, O 24%, H 18%; stretches C–O antisymmetrically"}, {"frequency_cm-1": 1614, "symmetry": "Bg", "allowed_in": "Raman", "gruneisen_parameter": 0.07, "slope_cm-1_per_GPa": 5.2, "kinetic_energy_and_motion": "C 66%, O 21%; stretches C–O antisymmetrically"}, {"frequency_cm-1": 1616, "symmetry": "Au", "allowed_in": "infrared", "gruneisen_parameter": -0.07, "slope_cm-1_per_GPa": -4.8, "kinetic_energy_and_motion": "H 49%, C 34%"}, {"frequency_cm-1": 1625, "symmetry": "Ag", "allowed_in": "Raman", "gruneisen_parameter": 0.04, "slope_cm-1_per_GPa": 2.6, "kinetic_energy_and_motion": "C 69%, O 22%; stretches C–O antisymmetrically"}, {"frequency_cm-1": 1658, "symmetry": "Bg", "allowed_in": "Raman", "gruneisen_parameter": -0.08, "slope_cm-1_per_GPa": -6.2, "kinetic_energy_and_motion": "H 95%; bends NH₃ groups"}, {"frequency_cm-1": 1661, "symmetry": "Au", "allowed_in": "infrared", "gruneisen_parameter": -0.01, "slope_cm-1_per_GPa": -0.8, "kinetic_energy_and_motion": "H 95%; bends NH₃ groups"}, {"frequency_cm-1": 1665, "symmetry": "Bu", "allowed_in": "infrared", "gruneisen_parameter": -0.04, "slope_cm-1_per_GPa": -2.8, "kinetic_energy_and_motion": "H 85%; bends NH₃ groups"}, {"frequency_cm-1": 1665, "symmetry": "Ag", "allowed_in": "Raman", "gruneisen_parameter": -0.05, "slope_cm-1_per_GPa": -4.0, "kinetic_energy_and_motion": "H 87%; bends NH₃ groups"}, {"frequency_cm-1": 1679, "symmetry": "Bg", "allowed_in": "Raman", "gruneisen_parameter": null, "slope_cm-1_per_GPa": null, "kinetic_energy_and_motion": "H 82%; bends NH₃ groups"}, {"frequency_cm-1": 1682, "symmetry": "Ag", "allowed_in": "Raman", "gruneisen_parameter": null, "slope_cm-1_per_GPa": null, "kinetic_energy_and_motion": "H 95%; bends NH₃ groups"}, {"frequency_cm-1": 1684, "symmetry": "Bu", "allowed_in": "infrared", "gruneisen_parameter": 0.02, "slope_cm-1_per_GPa": 1.4, "kinetic_energy_and_motion": "H 88%; bends NH₃ groups"}, {"frequency_cm-1": 1695, "symmetry": "Au", "allowed_in": "infrared", "gruneisen_parameter": 0.05, "slope_cm-1_per_GPa": 3.8, "kinetic_energy_and_motion": "H 47%, C 35%, O 16%"}, {"frequency_cm-1": 3369, "symmetry": "Bu", "allowed_in": "infrared", "gruneisen_parameter": -0.06, "slope_cm-1_per_GPa": -9.1, "kinetic_energy_and_motion": "H 97%; stretches N–H symmetrically"}, {"frequency_cm-1": 3371, "symmetry": "Bg", "allowed_in": "Raman", "gruneisen_parameter": -0.05, "slope_cm-1_per_GPa": -7.9, "kinetic_energy_and_motion": "H 97%; stretches N–H symmetrically"}, {"frequency_cm-1": 3378, "symmetry": "Ag", "allowed_in": "Raman", "gruneisen_parameter": -0.04, "slope_cm-1_per_GPa": -6.2, "kinetic_energy_and_motion": "H 97%; stretches N–H symmetrically"}, {"frequency_cm-1": 3382, "symmetry": "Au", "allowed_in": "infrared", "gruneisen_parameter": -0.04, "slope_cm-1_per_GPa": -5.4, "kinetic_energy_and_motion": "H 97%; stretches N–H symmetrically"}, {"frequency_cm-1": 3453, "symmetry": "Ag", "allowed_in": "Raman", "gruneisen_parameter": -0.06, "slope_cm-1_per_GPa": -9.2, "kinetic_energy_and_motion": "H 92%; stretches N–H antisymmetrically"}, {"frequency_cm-1": 3453, "symmetry": "Au", "allowed_in": "infrared", "gruneisen_parameter": -0.06, "slope_cm-1_per_GPa": -8.9, "kinetic_energy_and_motion": "H 92%; stretches N–H antisymmetrically"}, {"frequency_cm-1": 3463, "symmetry": "Bu", "allowed_in": "infrared", "gruneisen_parameter": -0.04, "slope_cm-1_per_GPa": -6.1, "kinetic_energy_and_motion": "H 92%; stretches N–H antisymmetrically"}, {"frequency_cm-1": 3464, "symmetry": "Bg", "allowed_in": "Raman", "gruneisen_parameter": -0.03, "slope_cm-1_per_GPa": -5.4, "kinetic_energy_and_motion": "H 92%; stretches N–H antisymmetrically"}, {"frequency_cm-1": 3483, "symmetry": "Bu", "allowed_in": "infrared", "gruneisen_parameter": 0.06, "slope_cm-1_per_GPa": 9.8, "kinetic_energy_and_motion": "H 92%; stretches N–H antisymmetrically"}, {"frequency_cm-1": 3483, "symmetry": "Ag", "allowed_in": "Raman", "gruneisen_parameter": 0.06, "slope_cm-1_per_GPa": 9.8, "kinetic_energy_and_motion": "H 92%; stretches N–H antisymmetrically"}, {"frequency_cm-1": 3484, "symmetry": "Bg", "allowed_in": "Raman", "gruneisen_parameter": 0.06, "slope_cm-1_per_GPa": 9.2, "kinetic_energy_and_motion": "H 92%; stretches N–H antisymmetrically"}, {"frequency_cm-1": 3487, "symmetry": "Au", "allowed_in": "infrared", "gruneisen_parameter": 0.06, "slope_cm-1_per_GPa": 9.9, "kinetic_energy_and_motion": "H 92%; stretches N–H antisymmetrically"}], "bulk_modulus_GPa": 22, "percent_change_of_axes_for_1_percent_of_volume": {"a": 0.45, "b": 0.64, "c": 0.16}}, "ground_state": {"method": "r²SCAN+U+rVV10", "program": "dft", "energy_above_hull_meV_per_atom": 54, "magnetic_order": "antiferromagnetic"}, "notes_on_the_results": {"notes": ["Those differ slightly, which adds to the error of any difference between the runs, and can by itself fail a check.", "The lines at 236, 239, 258, 258, 262, 271, 271, 1679 and 1682 cm⁻¹ move too unevenly on the two sides to have a single slope. Squeezing and stretching give Grüneisen parameters of 1.25 and 0.46 at 236 cm⁻¹; 1.17 and 0.01 at 239 cm⁻¹; 2.17 and −1.37 at 258 cm⁻¹; 1.10 and −0.47 at 258 cm⁻¹; 2.13 and −0.81 at 262 cm⁻¹; 2.09 and −0.55 at 271 cm⁻¹; 1.34 and −0.65 at 271 cm⁻¹; 0.09 and 0.00 at 1679 cm⁻¹; 0.09 and 0.00 at 1682 cm⁻¹. Any other figure for such a line is the mean of the two sides', and counts as no value.", "In its harmonic spectrum, by frozen waves, a mode at Γ or on the zone's boundary is too soft, beside the calculation's noise, to be sure of its frequency or that it's real."]}, "run_times": {"this_property": ["r²SCAN+U+rVV10 relaxation in a fixed cell, 9 runs (30 atoms, 135 k-points, spin-polarised): from 48 s (1 step) to 2.4 min (7 steps) on 16 vCPUs (AMD EPYC), summing to 14 min.", "r²SCAN+U+rVV10 finite-difference Γ-point phonons with their ground state (30 atoms, 48 k-points, spin-polarised): 2.7 h on 16 vCPUs (Intel Xeon).", "r²SCAN+U+rVV10 finite-difference Γ-point phonons with their ground state, 2 runs (30 atoms, 48 k-points, spin-polarised): 45 to 50 min each on 16 vCPUs (Intel Xeon).", "Together these used 72 vCPU-hours."]}}